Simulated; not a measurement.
{"formula": "In2Se3", "space_group": "C2/m", "property": "band gap", "method": {"name": "HSE06, without phonons or spin–orbit coupling, but for the values that name the coupling", "program": "dft", "known_error": "In our tests on 27 semiconductors to which it gave under 1 eV, HSE06 missed the measured gap by 0.2 eV on average."}, "notes": ["HSE06's band edges were sought on its k-mesh, at points where the ground state's bands lie at or near their edges, and where its own levels pointed to a narrower gap. So a place that symmetry doesn't fix is usually taken from those bands, and is only rough.", "Coordinates of k are in the reciprocal axes of the conventional cell."], "caution": "The crystal's structure or ground state is in some doubt; see the notes after the results.", "structure": {"cell": {"a": 13.547, "b": 3.975, "c": 10.631, "beta": 93.9}, "sites": [["In", "4i", 0.0727, 0, 0.311], ["In", "4i", 0.3386, 0, 0.1126], ["Se", "4i", 0.1208, 0, 0.7263], ["Se", "4i", 0.1413, 0, 0.0725], ["Se", "4i", 0.355, 0, 0.571]], "relaxed_in": "r²SCAN+rVV10", "starting_structure": "a calculated one from the Alexandria database"}, "values": {"band_gap_eV": 0.91, "gap_type": "indirect", "valence_top_at": "near k = (0, 0.27, 0)", "conduction_bottom_at": "Γ", "least_direct_gap_eV": 1.01, "least_direct_gap_at": "Γ", "band_gap_with_spin_orbit_eV": 0.91}, "measured": ["Measured on In2Se3 (alpha, 3R rhombohedral, R3m): band gap 1.42 eV (single crystal, UV-vis absorption).", "Measured on In2Se3 (phase not stated): band gap 1.3 eV (indirect, bulk).", "Measured on In2Se3 (phase not stated): band gap 1.3 eV.", "Measured on In2Se3 (phase not stated): smallest direct gap 1.42 eV (direct)."], "ground_state": {"method": "r²SCAN+rVV10", "program": "dft", "energy_above_hull_meV_per_atom": 85, "band_gap_eV": 0.48, "magnetic_order": "none"}, "notes_on_the_results": {"notes": ["Spin–orbit coupling doesn't change the gap in r²SCAN on this structure, and so is taken not to change HSE06's.", "The remaining notes are on the crystal's structure and ground state.", "The crystal lies 85 meV per atom above another structure of this formula, one built by analogy with a form of In₂S₃, in space group I4_1/amd.", "Another structure of this formula, a measured one (COD 2106380) in space group P6_1, lies 81 meV per atom below the crystal."]}, "run_times": {"this_property": ["HSE06 single point with band energies (10 atoms, 60 k-points, bands at 3 k-points): 38 s on 16 vCPUs (Intel Xeon).", "r²SCAN single point, 2 runs (10 atoms): 16 s (40 k-points) and 32 s (144 k-points) on 4 vCPUs (Intel Xeon).", "r²SCAN single point with band energies (10 atoms, 96 k-points, bands at 132 k-points): 9 s on 16 vCPUs (AMD EPYC).", "r²SCAN single point with band energies (10 atoms, 96 k-points, bands at 14 k-points): 36 s on 4 vCPUs (Intel Xeon).", "r²SCAN+SOC single point with band energies (10 atoms, 60 k-points, with a search for the band edges over many further k-points): 11 s on 16 vCPUs (AMD EPYC).", "Together these used 21 vCPU-minutes.", "Of these, the runs added for a study of the band edges with spin–orbit coupling (methods run: r²SCAN, r²SCAN+SOC) used 11 vCPU-minutes.", "A calculation may also rest on runs that weren't added for it."]}}